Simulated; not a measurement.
{"formula": "ZrV2Fe9", "space_group": "R-3m", "property": "plasma frequency and Fermi velocity", "method": {"name": "r²SCAN", "program": "The DFT code and BoltzTraP2 26.3.1", "known_error": "In our tests on 28 metals, its plasma frequencies missed the measured ones by 13% in the median and were mostly too high, most of all in the magnets Fe and FeSn, at 1.7 and 2.6 times the measured."}, "notes": ["BoltzTraP2 interpolated the bands from 2480 irreducible k-points. The sums over the Fermi surface are at 300 K, without spin–orbit coupling. The plasma frequency is Drude's, unscreened. All electrons are taken to have one mean free path λ, which isn't calculated. Correlations that make electrons heavier are left out.", "These are the figures of the magnetic order that is given, and can change much with that order.", "The remaining notes are on the crystal's structure and ground state.", "r²SCAN puts the magnetic metals Cr, Fe and Co too low in energy beside many of their compounds, so one that has been made can seem unstable, most of all where that element is among its competing phases.", "r²SCAN can give a metal moments that are too large, or that the real one lacks, and can choose the wrong order."], "structure": {"cell": {"a": 4.86, "c": 23.393}, "sites": [["Zr", "3a", 0, 0, 0], ["V", "6c", 0, 0, 0.1433], ["Fe", "3b", 0, 0, 0.5], ["Fe", "6c", 0, 0, 0.3328], ["Fe", "18h", 0.1659, 0.8341, 0.2473]], "relaxed_in": "r²SCAN", "starting_structure": "a calculated one from the Alexandria database"}, "values": {"plasma_frequency_eV": 2.75, "rms_fermi_velocity_1e5_m_per_s": 2.87, "resistivity_times_mean_free_path_1e-16_ohm_m2": 22.4, "lowest_plasma_frequency_eV": 2.67, "highest_plasma_frequency_eV": 2.91, "resistivity_times_mean_free_path_along_best_axis_1e-16_ohm_m2": 19.7, "resistivity_times_mean_free_path_along_worst_axis_1e-16_ohm_m2": 24.0, "spin_polarisation_of_current_percent": 65}, "ground_state": {"method": "r²SCAN", "program": "dft", "energy_above_hull_meV_per_atom": 105, "magnetic_order": "ferrimagnetic"}, "notes_on_the_results": {"notes": ["The plasma frequency is 2.67 eV in the ab plane and 2.91 along c, with a root mean square of 2.75.", "The resistivity times λ is 24.0 × 10⁻¹⁶ Ω m² in the ab plane and 19.7 along c, with a harmonic mean of 22.4.", "The mean plasma frequency is 2.50 eV for the majority spin and 1.16 eV for the minority spin, which add in squares. In these sums the two spins have 0.18 and 0.29 states per eV and atom, with root-mean-square velocities of 4.22 and 1.54 × 10⁵ m/s. With one relaxation time, the current's spin polarisation is 65%, in favour of the majority spin."]}, "run_times": {"this_property": ["r²SCAN single point with band energies, 18 runs (12 atoms, 500 k-points, spin-polarised): from 15 s (bands at 144 k-points) to 64 s (bands at 320 k-points) on 16 vCPUs, summing to 11 min.", "BoltzTraP2, band interpolation and Boltzmann transport, 5 runs (12 atoms): from 5 s (16 bands, 58 irreducible k-points) to 41 s (17 bands, 2,480 irreducible k-points) on 4 vCPUs (AMD EPYC), summing to 72 s.", "Together these used 2.9 vCPU-hours."]}}